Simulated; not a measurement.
{"formula": "LuIr3B2", "space_group": "P6/mmm", "property": "relaxed structure and formation energy", "method": {"name": "r²SCAN", "program": "our DFT code", "known_error": "On alloys and other crystals with few anions or none in our tests, it missed measured formation enthalpies by 0.05 eV per atom and volumes by 1.5% on average. Its competing phases and elements may have used one too. Put on one zero, their energies agreed within 0.13 meV per atom in nine of ten, but about one magnetic run in fifty ended in another state."}, "notes": ["A learned potential took the relaxation's first steps, and DFT finished it. No distortion of lower symmetry was looked for, except any that an order of spins or orbitals brings, so the crystal may be unstable against one.", "The values with spin–orbit coupling rest on a further run, with no atom moved. All the others leave it out. In our tests on six compounds, our DFT code and VASP differed by 0.01 eV per atom on average in the coupling's effect on the formation energy.", "The hull is built from a list of measured and predicted phases of these elements, in the same method. Most of those were relaxed by a learned potential and then loosely by DFT, which in a few left the potential's cell as it was.", "In our tests the cohesive energies of 22 transition metals missed by 0.4 eV per atom on average, and a compound carries its elements' errors in proportion.", "The states at the Fermi level are averaged over about 0.1 eV.", "The formation energy is relative to hcp Lu (ferromagnetic in r²SCAN, unlike the real metal; the moments lower it by about 25 meV per atom), fcc Ir and α-rhombohedral B.", "Our list of phases has no other structure of this formula, so none was compared."], "structure": {"cell": {"a": 5.418, "c": 3.107}, "sites": [["Lu", "1a", 0, 0, 0], ["Ir", "3g", 0.5, 0, 0.5], ["B", "2c", "1/3", "2/3", 0]], "relaxed_in": "r²SCAN", "before_relaxation": {"source": "a calculated one from the Materials Project", "space_group": "P6/mmm", "cell": {"a": 5.404, "c": 3.134}, "sites": [["Lu", "1a", 0, 0, 0], ["Ir", "3g", 0.5, 0, 0.5], ["B", "2c", "1/3", "2/3", 0]]}}, "values": {"formation_energy_eV_per_atom": -0.731, "energy_above_hull_meV_per_atom": 14, "cohesive_energy_eV_per_atom": 7.08, "band_gap_eV": 0.0, "states_at_fermi_level_per_eV_per_atom": 0.28, "unenhanced_sommerfeld_coefficient_mJ_per_K2_per_mol_of_atoms": 0.66, "density_g_per_cm3": 16.26, "volume_Å3_per_atom": 13.16, "magnetic_order": "none", "formation_energy_with_spin_orbit_eV_per_atom": -0.714, "band_gap_with_spin_orbit_eV": 0.0, "states_at_fermi_level_with_spin_orbit_per_eV_per_atom": 0.3, "dimensions_of_bonding": 3, "is_polar": false, "nearest_neighbours_Å": {"Ir–B": 2.2, "Lu–Lu": 3.11}, "neighbours": {"Lu": "2 Lu at 3.11 Å, 12 Ir at 3.12 Å and 6 B at 3.13 Å", "Ir": "4 B at 2.20 Å, 6 Ir (4 at 2.71 and 2 at 3.11 Å) and 4 Lu at 3.12 Å", "B": "6 Ir at 2.20 Å and 3 Lu at 3.13 Å"}, "lowest_mixture_of_other_formulas": [{"formula": "Lu3Ir8B6", "space_group": "Fmmm", "share_of_atoms": 0.689, "formation_energy_eV_per_atom": -0.782, "structure_is_from": "our own calculations"}, {"formula": "Lu2Ir9B6", "space_group": "P6/mmm", "share_of_atoms": 0.23, "formation_energy_eV_per_atom": -0.623, "structure_is_by_analogy": true}, {"formula": "Lu2Ir6B", "space_group": "Fm-3m", "share_of_atoms": 0.081, "formation_energy_eV_per_atom": -0.782, "structure_is_from": "Alexandria"}], "energy_above_that_mixture_meV_per_atom": 14}, "notes_on_the_results": {"notes": ["The relaxed crystal is itself among the listed phases, one from the Materials Project, and the Materials Project or the COD lists a sample in its space group.", "No lower state came from starting with parallel spins.", "Its electrons could fill whole bands, but these overlap the next by at least 1.30 eV."]}, "run_times": {"relaxation_and_ground_state": ["Our DFT code, r²SCAN single point, 5 runs (6 atoms): from 5 s (539 k-points, light settings) to 13 s (200 k-points, spin-polarised) on 4 vCPUs (AMD EPYC), summing to 40 s.", "Our DFT code, r²SCAN relaxation, 2 runs (6 atoms, 4 steps): 12 s (1,296 k-points) and 13 s (588 k-points) on 4 vCPUs (AMD EPYC).", "Our DFT code, r²SCAN single point with band energies (6 atoms, 832 k-points, bands at 223 k-points): 10 s on 4 vCPUs (AMD EPYC).", "Our DFT code, r²SCAN single point with density of states (6 atoms, 270 k-points, 2,160-point k-mesh for the density of states): 9 s on 4 vCPUs (AMD EPYC).", "Our DFT code, r²SCAN+SOC single point with density of states (6 atoms, 270 k-points, 2,160-point k-mesh for the density of states): 11 s on 16 vCPUs (AMD EPYC).", "Together these used 8.5 vCPU-minutes."]}}